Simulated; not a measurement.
{"formula": "GaSn", "space_group": "Pmmn", "property": "electric field gradients and quadrupole couplings", "method": {"name": "r²SCAN", "program": "dft", "known_error": "In our tests on 74 crystals, 83 quadrupole couplings of various elements lay typically 10% from the measured ones, and within 25% four times in five, though small ones can be far off."}, "notes": ["The gradients are for atoms at rest. Vzz is the tensor's principal value of largest size. A coupling is the size of eQVzz/h, for the isotope's tabulated quadrupole moment Q (Stone, IAEA, INDC(NDS)-0833, 2021).", "Spin–orbit coupling is left out, which can move the gradients at and beside Sn. In our tests it moved some heavy elements' by next to nothing, and Bi's in Bi₂Se₃ by over half.", "The remaining notes are on the crystal's structure and ground state.", "r²SCAN puts grey tin, the reference for Sn, about 0.1 eV per atom too far below white tin, the metal (against the real difference in Mehl et al., arXiv:2010.07168). So a metal's formation energy can be about 0.1 eV too high for each Sn atom, as our fit to measured intermetallics also finds, with a wide scatter. That changes its energy above the hull only where elemental Sn is a competing phase."], "caution": "Some of these results are doubtful; see the notes after them.", "structure": {"origin_choice": 2, "cell": {"a": 3.421, "b": 3.893, "c": 7.023}, "sites": [["Ga", "2a", 0.25, 0.25, 0.103], ["Sn", "2a", 0.25, 0.25, 0.6861]], "relaxed_in": "r²SCAN", "starting_structure": "a calculated one from the Alexandria database"}, "values": {"sites": {"Ga": {"Vzz_1e21_V_per_m2": 2.83, "asymmetry": 0.38, "Vzz_axis": "along a", "isotope": "69Ga", "quadrupole_coupling_size_MHz": 11.7, "highest_NQR_line_MHz": 5.98}, "Sn": {"Vzz_1e21_V_per_m2": -3.36, "asymmetry": 0.38}}}, "ground_state": {"method": "r²SCAN", "program": "dft", "energy_above_hull_meV_per_atom": 197, "magnetic_order": "none"}, "notes_on_the_results": {"notes": ["By Löwdin's projections, Ga's p orbital along the axis of Vzz holds 0.58 electrons, and the two across it 0.64 each on average. These counts move charge from anions to cations, so they compare only between sites with like neighbours, and to about 0.03 electron. In our tests an imbalance of under 0.2 electron followed the gradient poorly.", "At Sn, a coarser mesh of k-points may change the gradient by up to a quarter, or by 0.04 × 10²¹ V/m² where it is small."]}, "run_times": {"this_property": ["r²SCAN single point with electric field gradients, 2 runs (4 atoms): 10 s (4,080 k-points) and 24 s (10,626 k-points) on 16 vCPUs (Intel Xeon).", "r²SCAN single point (4 atoms, 2,310 k-points): 44 s on 4 vCPUs (Intel Xeon).", "Together these used 12 vCPU-minutes."]}}